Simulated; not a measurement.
{"formula": "BaFe(CO3)2", "space_group": "P-1", "property": "magnetic ground state among collinear orders", "method": {"name": "r²SCAN+U (U = 2.5 eV on Fe)", "program": "dft", "known_error": "On oxides and halides with a U in our tests, it told rightly whether a magnet has a net moment or is an antiferromagnet in 158 of 184, missed measured ordered moments by 0.3 μB on average, and gave an order to 10 of 11 that really have none. Its competing phases and elements may have used one too. Put on one zero, their energies agreed within 0.13 meV per atom in nine of ten, but about one magnetic run in fifty ended in another state."}, "notes": ["The moments are spins alone, and a site's is that within a sphere whose radius is about 0.4 of its atom's shortest bond.", "The crystal's structure is within 0.1 Å of space group R-3.", "In our tests on oxides, the gap in r²SCAN with a U missed measured ones by 0.5 eV on average, and was about as often too wide as too narrow.", "With a U, an order of the d orbitals can distort a crystal far more than it really does."], "caution": "Some of these results are doubtful; see the notes after them.", "structure": {"cell": {"a": 5.059, "b": 5.082, "c": 6.343, "alpha": 67.06, "beta": 66.76, "gamma": 60.27}, "sites": [["Ba", "1a", 0, 0, 0], ["Fe", "1h", 0.5, 0.5, 0.5], ["C", "2i", 0.2423, 0.244, 0.2795], ["O", "2i", 0.0418, 0.5645, 0.7279], ["O", "2i", 0.3447, 0.961, 0.2707], ["O", "2i", 0.4347, 0.3444, 0.2753]], "relaxed_in": "r²SCAN+U (U = 2.5 eV on Fe)", "starting_structure": "a calculated one from the Open Quantum Materials Database"}, "values": {"magnetic_order": "antiferromagnetic", "kind_of_order_is_decided_in_this_method": true, "net_moment_μB_per_formula_unit": 0.0, "site_moments_μB": {"Fe": [3.47, -3.47]}, "list_of_orders_from_another_structure_or_filling": [{"order": "the ground state's order (spins opposed in half of the Fe–Fe pairs at 5.07 Å, all at 5.10 Å, half at 6.30 Å and all at 6.36 Å)", "energy_meV_per_magnetic_atom": -11.1}, {"order": "spins opposed in half of the Fe–Fe pairs at 5.07 Å, all at 5.10 Å, half at 6.30 Å and none at 6.36 Å", "energy_meV_per_magnetic_atom": -11.1}, {"order": "spins opposed in all of the Fe–Fe pairs at 5.07 Å, none at 5.10 Å, all at 6.30 Å and none at 6.36 Å", "energy_meV_per_magnetic_atom": -9.5}, {"order": "spins opposed in all of the Fe–Fe pairs at 5.07 Å, none at 5.10 Å, none at 6.30 Å and all at 6.36 Å", "energy_meV_per_magnetic_atom": -9.4}, {"order": "parallel spins", "energy_meV_per_magnetic_atom": 0}]}, "ground_state": {"method": "r²SCAN+U", "program": "dft", "energy_above_hull_meV_per_atom": 20}, "notes_on_the_results": {"notes": ["By their coarse meshes of k-points, the list's energies can be several meV off.", "The runs in the list of orders had another structure, spin state or filling of the orbitals than the ground state, so their energies don't measure the coupling of its spins.", "The crystal's relaxation began in space group R-3m with 10 atoms in the primitive cell, and didn't keep that symmetry.", "Spins are opposed in all of the Fe–Fe pairs at 5.06 Å and in half at 5.09 Å. The spins form alternating (110) layers, 3.9 Å apart.", "This is the lowest state found from seven collinear starts. The list's distances and energies, per Fe, are from rougher runs with fewer k-points, on the structure to which parallel spins first relaxed. With the two compared states relaxed and with the full k-points, this state lies 8.7 meV per Fe below parallel spins. The list leaves out further states, from 0.0 up.", "Parallel spins gain 23 meV per Fe by a distortion that changes the crystal's symmetry, to which an opposed order led, and the comparison allows for that.", "The electrons with a U may settle in several states, and this is the lowest that a search found in this cell. The orbitals with a U have less symmetry than the starting structure, and the atoms were free to follow."]}}